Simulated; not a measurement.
{"formula": "SrGe", "space_group": "Cmcm", "property": "Seebeck coefficient against doping and temperature", "of": {"carriers": "holes"}, "method": {"name": "Boltzmann equation at a constant relaxation time, on r²SCAN's bands with spin–orbit coupling", "program": "The DFT code and BoltzTraP2 26.3.1", "known_error": "In our tests on six undoped semimetals at 300 K, it had the wrong sign in four, and missed the measured coefficients by 9 to 177 μV/K. In later tests with the DFT code on ScAs and WSi₂, whose bands overlap by over 1 eV, it had the right signs, and missed their small coefficients by up to 7 μV/K. Our only test on a doped crystal whose bands overlap by over 0.1 eV in r²SCAN was Cu₃SbSe₄, which is really a semiconductor, and there it missed measured coefficients by up to 340 μV/K."}, "notes": ["Each mass is that of one parabolic band with as many holes and the same conductivity or Seebeck coefficient. Those are of the holes alone, and count the undoped crystal's own among them.", "The values without an axis are for grains of all orientations side by side.", "While one sign of carrier conducts, the coefficient depends on how the relaxation time changes with energy, and not on its length. The second set of values has scattering in proportion to the density of states, which in doped crystals missed measurements by more, nearly always falling short, and sometimes had the wrong sign. Among undoped semimetals it had the measured sign in CoSi, NbP, NbAs, TaAs and ScAs, but on r²SCAN's bands not in Fe₂VAl.", "Doping only moves the Fermi level in the static crystal's bands, which is crude at 10²¹ per cm³. Phonon drag and polarons are left out, and whether the crystal can be so doped or so heated isn't calculated."], "caution": "Some of these results are doubtful; see the notes after them.", "structure": {"cell": {"a": 4.829, "b": 11.385, "c": 4.19}, "sites": [["Sr", "4c", 0, 0.1364, 0.25], ["Ge", "4c", 0, 0.4297, 0.25]], "relaxed_in": "r²SCAN", "starting_structure": "a measured one from the Crystallography Open Database"}, "values": {"net_doping_per_cm3": [1e+18, 1e+19, 1e+20, 1e+21], "seebeck_coefficient_microvolt_per_K": {"300 K": [-3, -3, -3, -4], "600 K": [-8, -8, -8, -8], "900 K": [-16, -16, -16, -13]}, "seebeck_coefficient_with_scattering_by_density_of_states_microvolt_per_K": {"300 K": [8, 8, 7, 1], "600 K": [15, 15, 14, 3], "900 K": [19, 19, 18, 9]}, "seebeck_coefficient_by_axis_microvolt_per_K": {"a": {"300 K": [5, 5, 5, 4], "600 K": [12, 12, 12, 12], "900 K": [19, 19, 19, 19]}, "b": {"300 K": [-26, -26, -26, -28], "600 K": [-53, -53, -53, -52], "900 K": [-78, -78, -78, -75]}, "c": {"300 K": [-3, -3, -3, -6], "600 K": [-11, -11, -10, -14], "900 K": [-23, -23, -23, -25]}}, "conductivity_over_relaxation_time_1e18_per_ohm_m_s": {"300 K": [140, 140, 140, 130], "600 K": [140, 140, 140, 130], "900 K": [140, 140, 140, 130]}, "conductivity_over_relaxation_time_by_axis_1e18_per_ohm_m_s": {"a": {"300 K": [130, 130, 130, 140], "600 K": [130, 130, 130, 140], "900 K": [130, 130, 130, 140]}, "b": {"300 K": [47, 47, 45, 30], "600 K": [48, 48, 46, 32], "900 K": [49, 49, 48, 34]}, "c": {"300 K": [230, 230, 230, 220], "600 K": [230, 230, 230, 210], "900 K": [230, 230, 230, 210]}}, "undoped_seebeck_coefficient_microvolt_per_K": {"300 K": -3, "600 K": -8, "900 K": -16}, "undoped_seebeck_coefficient_with_scattering_by_density_of_states_microvolt_per_K": {"300 K": 8, "600 K": 15, "900 K": 19}, "undoped_seebeck_coefficient_by_axis_microvolt_per_K": {"a": {"300 K": 5, "600 K": 12, "900 K": 19}, "b": {"300 K": -26, "600 K": -53, "900 K": -78}, "c": {"300 K": -3, "600 K": -11, "900 K": -23}}, "undoped_conductivity_over_relaxation_time_1e18_per_ohm_m_s": {"300 K": 140, "600 K": 140, "900 K": 140}, "undoped_conductivity_over_relaxation_time_by_axis_1e18_per_ohm_m_s": {"a": {"300 K": 130, "600 K": 130, "900 K": 130}, "b": {"300 K": 47, "600 K": 48, "900 K": 49}, "c": {"300 K": 230, "600 K": 230, "900 K": 230}}, "undoped_carriers_of_each_sign_per_cm3": {"300 K": 9.5e+20, "600 K": 9.9e+20, "900 K": 1.1e+21}, "fermi_level_below_the_valence_band_top_eV": {"300 K": [0.42, 0.42, 0.43, 0.54], "600 K": [0.42, 0.42, 0.43, 0.54], "900 K": [0.43, 0.43, 0.44, 0.54]}, "conductivity_mass_in_electron_masses": {"300 K": [0.32, 0.32, 0.33, 0.39], "600 K": [0.34, 0.34, 0.34, 0.41], "900 K": [0.36, 0.36, 0.37, 0.44]}, "seebeck_mass_in_electron_masses": {"300 K": [0.54, 0.54, 0.54, 0.4], "600 K": [0.54, 0.53, 0.52, 0.37], "900 K": [0.51, 0.51, 0.5, 0.37]}, "overlap_of_these_bands_eV": 0.77}, "ground_state": {"method": "r²SCAN", "program": "dft", "energy_above_hull_meV_per_atom": 0, "magnetic_order": "none"}, "notes_on_the_results": {"notes": ["The undoped crystal's own electrons and holes change the coefficient by 10 μV/K or more up to 10²¹ per cm³ at 300 K, up to 10²¹ at 600 K and up to 10²¹ at 900 K, and the second set's often at heavier doping and lower temperature too. Those values, of which some even have their sign reversed, hang on the overlap, and on giving electrons and holes the same relaxation time. r²SCAN can close a real gap.", "The bands have an overlap of 0.77 eV, against an overlap of 0.80 eV without spin–orbit coupling. A narrow gap or an overlap can change much with the method, and these results with it.", "Within 0.3 eV of their top, the valence bands have maxima at a point near k = (0, 0.29, 0.12) (2 valleys), at a point near k = (0, 0.5, 0.14) (4 valleys), at a point near k = (0.1, 1, 0.12) (4 valleys, 0.10 eV lower) and at a point near k = (0, 0.95, 0.2) (2 valleys, 0.13 eV lower). Here k is in the reciprocal axes of the conventional cell. Valleys with a barrier of under 15 meV between them count as one.", "BoltzTraP2 interpolated the bands from 823 k-points that symmetry leaves distinct, and misses further points in and around the overlap by about 5 meV.", "If the real crystal has a gap, even HSE06 may leave it too narrow or closed, since the structure was relaxed without one, which can move the bonds that set it.", "The undoped values hang on the overlap, and the coefficient above all on the assumption that electrons and holes have the same relaxation time. At 300, 600 and 900 K the two sets disagree even in its sign, so the bands alone don't settle it.", "No doping that was calculated gives the coefficient the carriers' own sign, so they have no power factor.", "The remaining notes are on the crystal's structure and ground state.", "Learned potentials relaxed some other structures of this formula and put them higher, and DFT didn't calculate them, so one may still be lower."]}, "run_times": {"this_property": ["r²SCAN+SOC single point with band energies, 4 runs (4 atoms, 448 k-points): from 15 s (bands at 68 k-points) to 24 s (bands at 250 k-points) on 16 vCPUs (AMD EPYC), summing to 71 s.", "BoltzTraP2, band interpolation and Boltzmann transport (4 atoms, 5 bands, 823 irreducible k-points): 40 s on 4 vCPUs (AMD EPYC).", "BoltzTraP2, band interpolation and search for valleys (4 atoms, 5 bands, 823 irreducible k-points): 34 s on 4 vCPUs (AMD EPYC).", "Together these used 24 vCPU-minutes."]}}